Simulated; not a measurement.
{"formula": "NaLiSO4", "space_group": "P31c", "property": "effective masses", "method": {"name": "r²SCAN without spin–orbit coupling or phonons, as the bare bands' conductivity masses, averaged over each edge's carriers at 300 K", "program": "The DFT code and BoltzTraP2 26.3.1", "known_error": "We have no test on bands as narrow as its holes', whose masses depend strongly on the functional, and whose real carriers often hop as small polarons, while in our tests the electrons' masses of 12 semiconductors were 8% off HSE06's."}, "notes": ["A carrier's mass is the harmonic mean over directions.", "The distance to the next band is the least at one k-point, among the states within 0.1 eV of the edge.", "A density-of-states mass gives the effective density of states at 300 K, and can lie under the conductivity mass where a band isn't parabolic.", "The remaining notes are on the crystal's structure and ground state.", "The gap in r²SCAN is typically 20 to 30% too narrow, by our tests."], "values": {"electron_mass_mₑ": 0.58, "electron_masses_by_direction_mₑ": {"in the ab plane": 0.58, "along c": 0.57}, "electron_density_of_states_mass_mₑ": 0.57, "effective_density_of_conduction_states_at_300_K_per_cm3": 1.1e+19, "conduction_bottom_at": "Γ", "distance_to_the_next_conduction_band_eV": 1.36, "hole_mass_mₑ": 34, "hole_masses_by_direction_mₑ": {"in the ab plane": 43, "along c": 24}, "hole_density_of_states_mass_mₑ": 22, "effective_density_of_valence_states_at_300_K_per_cm3": 2.7e+21, "valence_top_at": "Γ", "distance_to_the_next_valence_band_eV": 0.0}, "structure": {"cell": {"a": 7.597, "c": 9.835}, "sites": [["Na", "6c", 0.0263, 0.4813, 0], ["Li", "6c", 0.037, 0.791, 0.2287], ["S", "2a", 0, 0, 0.4885], ["S", "2b", "1/3", "2/3", 0.2947], ["S", "2b", "1/3", "2/3", 0.7261], ["O", "2a", 0, 0, 0.3351], ["O", "2b", "1/3", "2/3", 0.1448], ["O", "2b", "1/3", "2/3", 0.8762], ["O", "6c", 0.0983, 0.2119, 0.0383], ["O", "6c", 0.1593, 0.6831, 0.6748], ["O", "6c", 0.2293, 0.7742, 0.347]], "relaxed_in": "r²SCAN", "starting_structure": "a measured one from the Crystallography Open Database"}, "ground_state": {"method": "r²SCAN", "program": "dft", "energy_above_hull_meV_per_atom": 0, "magnetic_order": "none"}, "run_times": {"this_property": ["r²SCAN single point with band energies, 5 runs (42 atoms, 3×3×3 k-mesh): from 22 s (bands at 24 k-points) to 1.8 min (bands at 320 k-points) on 16 vCPUs (AMD EPYC), summing to 5.0 min.", "r²SCAN single point with band energies (42 atoms, 3×3×3 k-mesh, bands at 1 k-point): 25 s on 4 vCPUs (AMD EPYC).", "BoltzTraP2, band interpolation and Boltzmann transport (42 atoms, 16 bands, 113 irreducible k-points): 6 s on 4 vCPUs (AMD EPYC).", "Together these used 82 vCPU-minutes."]}}